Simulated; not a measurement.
{"formula": "Na3AmBi2", "space_group": "P-3m1", "property": "band gap", "method": {"name": "HSE06, without phonons or spin–orbit coupling", "program": "dft", "known_error": "In our tests HSE06 closed several narrow gaps, of up to 0.3 eV, and an optical one of 0.75 eV. A zero can also be false where the real crystal has a lower symmetry."}, "notes": ["The run keeps the crystal's symmetry, so it could miss a gap that needs orbitals or charges to order.", "The remaining notes are on the crystal's structure and ground state.", "Nearly all the compounds of Am from which the hull is built are copies of like elements' compounds, so a missing competing phase is likelier than usual.", "A partly filled 5f shell has several states in r²SCAN, and a calculation can end in one that is up to 0.1 eV per atom above the lowest, with another gap and another ranking of the magnetic orders. In our tests, r²SCAN's volumes for metals with moments on americium ran from 4 to 15% too large. In our tests against measurement, r²SCAN bound trivalent americium too weakly, by about 0.8 eV for each Am atom, and tetravalent by 0.4. So it can make americium divalent where it really isn't.", "The ground state's moments on americium are the spins alone, without the orbital moments that spin–orbit coupling brings. In trivalent americium, the usual kind, the orbital moment cancels the spin, so americium may really have no moment.", "DFT can miss strong correlation in the 5f bands of americium, so the real states at the Fermi level may be quite different.", "r²SCAN+rVV10 can give a metal moments that are too large, or that the real one lacks, and can choose the wrong order."], "values": {"band_gap_eV": 0.0}, "structure": {"cell": {"a": 5.144, "c": 7.522}, "sites": [["Na", "1a", 0, 0, 0], ["Na", "2d", "1/3", "2/3", 0.1748], ["Am", "1b", 0, 0, 0.5], ["Bi", "2d", "1/3", "2/3", 0.7193]], "relaxed_in": "r²SCAN+rVV10", "starting_structure": "a guess, made by putting other elements into another crystal's structure, with its cell estimated from like compounds, by learned potentials and a fit to DFT's volumes"}, "ground_state": {"method": "r²SCAN+rVV10", "program": "dft", "energy_above_hull_meV_per_atom": 38, "band_gap_eV": 0.0, "band_gap_with_spin_orbit_eV": 0.0, "magnetic_order": "antiferromagnetic"}, "notes_on_the_results": {"notes": ["The remaining notes are on the crystal's structure and ground state.", "Spin–orbit coupling takes the ground state's density of states at the Fermi level from 0.43 to 0.55 per eV per atom."]}, "run_times": {"this_property": ["HSE06 single point with band energies (12 atoms, 54 k-points, bands at 2 k-points, spin-polarised): 11 min on 16 vCPUs (Intel Xeon).", "HSE06 single point with band energies (12 atoms, 54 k-points, bands at 2 k-points, spin-polarised): 3.5 min on 32 vCPUs (Intel Xeon).", "PBEsol+U single point, 3 runs (12 atoms, 9 k-points, spin-polarised): 7 to 9 s each on 4 vCPUs (Intel Xeon), summing to 24 s.", "PBEsol+U search for the lowest filling of the orbitals (12 atoms, 9 k-points, spin-polarised, light settings): 6 s on 4 vCPUs (Intel Xeon).", "Together these used 4.9 vCPU-hours."]}}